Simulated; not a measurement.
{"formula": "Mg5ZnO6", "space_group": "C2/m", "property": "core-level shift in X-ray photoemission", "of": {"line": "Zn 2p", "reference": "zinc, in space group 194"}, "method": {"name": "r²SCAN without spin–orbit coupling, with a core electron taken out of one atom in a supercell of 60 atoms, and the valence electrons relaxed (ΔSCF). Our own script subtracts the reference crystal's result", "program": "VASP 6.6.1, with our DFT code and pydefect 0.10.1 for a charged supercell's images", "known_error": "In our tests on 16 lines of oxides with a gap, 11 shifts were 0.4 to 1.5 eV above the measured ones, by 1.1 on average, and the others, which were Ti's and those of the narrow-gap Bi₂O₂Se, were up to 0.8 below them."}, "notes": ["The hole leaves the supercell charged. The screening part includes a correction of +0.77 eV for its periodic images, with the electrons' permittivity of 3.2 that our DFT code gives in r²SCAN.", "Counted from the valence band's top, as the known error's measurements of such crystals are too, a shift tells as much of that top as of the atom's charge. Counted from the Fermi level, as most spectra are, the line would lie higher by up to that top's real distance from the conduction band. The top is r²SCAN's, whose error differs between kinds of state, so a small shift between two crystals with unlike tops may be the functional's.", "A positive shift is a higher binding energy than the reference's. The initial-state part is from the level's depth in the ground state, and the screening part is positive where the hole is screened less well than in the reference. Satellites, vibrations and surfaces are left out.", "The level's depth is from the crystal's own cell, and the screening part from two runs of the supercell with the same settings, with the hole and without. There the hole's atom is a species of its own, and the others may have softer PAW files.", "The reference was calculated at its measured structure.", "The remaining notes are on the crystal's structure and ground state.", "The gap in r²SCAN is typically 20 to 30% too narrow, by our tests."], "structure": {"cell": {"a": 5.164, "b": 8.94, "c": 5.163, "beta": 109.51}, "sites": [["Mg", "2a", 0, 0, 0], ["Mg", "4g", 0, 0.3346, 0], ["Mg", "4h", 0, 0.1669, 0.5], ["Zn", "2d", 0, 0.5, 0.5], ["O", "4i", 0.2467, 0, 0.7535], ["O", "8j", 0.2472, 0.1687, 0.2479]], "relaxed_in": "r²SCAN", "starting_structure": "a calculated one from the Alexandria database"}, "values": {"binding_energy_from_the_valence_band_top_eV": 1019.9, "binding_energy_shift_eV": -1.9, "initial_state_part_eV": -4.34, "screening_part_eV": 2.44, "counted_from": "the valence band's top", "reference_counted_from": "the Fermi level"}, "ground_state": {"method": "r²SCAN", "program": "our DFT code", "energy_above_hull_meV_per_atom": 15, "magnetic_order": "none"}, "run_times": {"this_property": ["Our DFT code, r²SCAN DFPT permittivity and Born charges with their ground state (12 atoms, 84 k-points, further k-points of its own for the field's response): 10 s on 16 vCPUs (AMD EPYC).", "pydefect, image-charge correction: 2 s on 4 vCPUs (Intel Xeon).", "Its runs, timed or not, include those on its reference."]}}